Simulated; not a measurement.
{"formula": "Rb2K(CO3)2", "space_group": "C2/m", "property": "magnetic ground state among collinear orders", "method": {"name": "r²SCAN", "program": "dft", "known_error": "On oxides and halides that come out as metals without a U in our tests, it told rightly whether a magnet has a net moment or is an antiferromagnet in 25 of 44, and gave moments to 32 of 38 that have no magnetic order. Its competing phases and elements may have used any of our builds. Put on one zero, their energies agreed within 0.13 meV per atom in nine of ten, but about one magnetic run in fifty ended in another state."}, "notes": ["The moments are spins alone, and a site's is that within a sphere whose radius is about 0.4 of its atom's shortest bond.", "A label such as O1 counts that element's sites, in the structure's order.", "r²SCAN can give a metal moments that are too large, or that the real one lacks, and can choose the wrong order."], "caution": "Some of these results are doubtful; see the notes after them.", "values": {"magnetic_order": "ferromagnetic", "kind_of_order_is_decided_in_this_method": false, "net_moment_μB_per_formula_unit": 1.0, "magnetisation_T": 0.063, "site_moments_μB": {"O1": 0.11, "O2": 0.1}, "spin_polarisation_at_fermi_level_percent": -100, "whole_band_gap_of_the_insulating_spin_eV": 5.62, "list_of_orders": [{"order": "parallel spins", "energy_meV_per_magnetic_atom": 0}, {"order": "no moments", "energy_meV_per_magnetic_atom": 30}]}, "structure": {"cell": {"a": 10.386, "b": 5.725, "c": 7.289, "beta": 121.59}, "sites": [["Rb", "4i", 0.2032, 0, 0.6797], ["K", "2a", 0, 0, 0], ["C", "4i", 0.4474, 0, 0.252], ["O", "4i", 0.3053, 0, 0.1769], ["O", "8j", 0.0188, 0.3064, 0.288]], "relaxed_in": "r²SCAN", "starting_structure": "a calculated one from the Alexandria database"}, "ground_state": {"method": "r²SCAN", "program": "dft", "energy_above_hull_meV_per_atom": 21}, "notes_on_the_results": {"notes": ["By their coarse meshes of k-points, the list's energies can be several meV off.", "The polarisation is averaged over about 0.1 eV, and is negative since it favours the minority spin.", "The magnetic order is undecided, since a rougher run with opposed spins, which are slight within the atomic spheres, ended near or below parallel spins and wasn't followed up. The values are for the lowest of the other states.", "No state is clearly lower than this one, of those found from eight collinear starts. The list's distances and energies, per O, are from rougher runs with fewer k-points, on the structure relaxed from parallel spins. With the full k-points, and relaxed only where that promised a gain, the best other state lies 30 meV per O higher. One rougher run, whose opposed spins are slight within the atomic spheres, ended 1.3 meV per O above parallel spins, and isn't counted among the other states. So parallel spins may lead by less or not at all.", "The ground state's Fermi level lies about 0.1 eV above a gap of about 0.6 eV, with 1 electron between them for every 11 atoms, and about 0.1 eV below a gap of about 4.8 eV, with 1 hole between them for every 11 atoms. It is a half-metal, with its gap in the majority spin. The crystal's carriers and moments are those of holes in its anions' p bands. A functional without exact exchange spreads such holes too far, and so can a hybrid on the same symmetric structure. A real crystal would probably trap them, on single anions or in bonds between two, and not be a magnetic metal."]}}